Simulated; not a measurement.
{"formula": "La6Au3N2", "space_group": "I4/mmm", "property": "electric field gradients and quadrupole couplings", "method": {"name": "r²SCAN", "program": "dft", "known_error": "In our tests on 74 crystals, 83 quadrupole couplings of various elements lay typically 10% from the measured ones, and within 25% four times in five, though small ones can be far off."}, "notes": ["Spin–orbit coupling is left out, which can move the gradients at and beside Au. In our tests it moved some heavy elements' by next to nothing, and Bi's in Bi₂Se₃ by over half."], "caution": "Some of these results are doubtful; see the notes after them.", "values": {"sites": null}, "structure": {"cell": {"a": 4.943, "c": 24.357}, "sites": [["La", "4e", 0, 0, 0.299], ["La", "8g", 0, 0.5, 0.0841], ["Au", "2a", 0, 0, 0], ["Au", "4e", 0, 0, 0.1726], ["N", "4e", 0, 0, 0.3928]], "relaxed_in": "r²SCAN", "starting_structure": "a calculated one from the Alexandria database"}, "ground_state": {"method": "r²SCAN", "program": "dft", "energy_above_hull_meV_per_atom": 87, "magnetic_order": "none"}, "notes_on_the_results": {"notes": ["The gradients are for atoms at rest. Vzz is the tensor's principal value of largest size, in 10²¹ V/m², and η its asymmetry. C_Q is the size of eQVzz/h, for ¹⁹⁷Au, which has spin 3/2 and Q = +547 mb (Stone, IAEA, INDC(NDS)-0833, 2021). A site's number counts its element's sites in the structure's order. None is given as a value, since a gradient at Au didn't settle.", "The gradient at Au1 didn't settle, since its Vzz of about −2.02 changes by 1.01 on a coarser mesh of k-points.", "At Au2, Vzz = +27.2 along c (towards a neighbouring La) and η = 0, so ¹⁹⁷Au has C_Q = 360 MHz and its NQR line at 180 MHz.", "By Löwdin's projections, Au2's d orbitals hold 9.62 electrons, and dxy + dx²−y² − (dxz + dyz)/2 − dz² is +0.02, with z along the axis of Vzz. These counts move charge from anions to cations, so they compare only between sites with like neighbours, and to about 0.03 electron. A positive imbalance makes Vzz more positive, but uneven p orbitals, which aren't counted, often outweigh it.", "Vzz at other sites: La1 −17.6, La2 −22.5, N −0.70.", "At another element's site that isn't called unsure, a coarser mesh of k-points may change the gradient by up to a quarter, or by 0.04 × 10²¹ V/m² where it is small."]}, "run_times": {"this_property": ["r²SCAN single point with electric field gradients (11 atoms, 675 k-points, 800 eV cutoff): 28 s on 16 vCPUs (AMD EPYC).", "r²SCAN single point with electric field gradients (11 atoms, 288 k-points, 800 eV cutoff): 96 s on 4 vCPUs (AMD EPYC).", "r²SCAN single point (11 atoms, 288 k-points): 30 s on 4 vCPUs (AMD EPYC).", "Together these used 16 vCPU-minutes."]}}